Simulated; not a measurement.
{"material": "amorphous P₀.₉Nb₀.₁O₂.₅ on monolayer MoSe₂", "family": "amorphous insulators on monolayer channels", "design": {"channel": "MoSe2", "host": "P", "guest": "Nb", "share": 0.1, "nitrogen": 0}, "what": "one periodic stack of amorphous P₀.₉Nb₀.₁O₂.₅ and monolayer MoSe₂, with two interfaces", "formula": "Mo12Nb4H8O99P34Se24", "method": "A stack is periodic, with one perfect trigonal prismatic sheet of 12 formula units between the two faces of a film of the insulator. The film was melted and quenched alone by the learned potential PET-MAD, with every mass set to 25 u, and four hydrogens on each face, which extra anions balance (two H₂O in an oxide). Restraints kept it within 21 Å, the anions apart, and each hydrogen on an anion near its face. That potential, with D3's dispersion, laid the sheet on the film and set the stack's height. Then r²SCAN+rVV10 relaxed its atoms for up to about eight steps at Γ, and r²SCAN at one other k-point lined up the sheet and the film's middle by the potentials at their atoms. The insulator's edges are medians over 6 cells of the glass alone, which PET-MAD quenched and r²SCAN relaxed. They are from PBE0 with 1/ε∞ of exact exchange, in one snapshot of PET-MAD's zero-point and 300 K vibrations. The sheet is cut from the 2H crystal, as r²SCAN+rVV10 relaxes that. Its edges are the free sheet's in HSE06, each moved as spin–orbit coupling moves r²SCAN's. The code is our DFT code, but for the crystal, the spin–orbit shifts and the glass's ε∞, which are VASP's.", "check_against_measurements": {"summary": "This method failed its check, against 20 barriers for holes by photoemission on MoS₂ and WS₂ of one or more layers. A change of insulator was 1.31 eV off (root mean square), where 0.5 was allowed and predicting no change gives 1.28. The values were 1.0 eV off, and the worst, one each of TiO₂ and ZnO, 2.5 eV. Three changes of channel on silica were 0.95 eV off, against 0.57. Six conduction edges by internal photoemission were from 0.4 eV too low to 1.4 eV too high. These figures are from before hydrogen was tethered to the anions in the melt. The channel's gap, which the barrier for electrons subtracts, is unchecked, as are the density, the permittivity and the bonds.", "properties": {}}, "caveats": ["The barriers rest on the dipoles of the film's faces, which the potential and the assumed amount of hydrogen set, and the standard errors leave that out. The potential feels no long-range field, and nothing keeps a film unpolarised. So a stack's barriers are for the film's middle, between faces whose own can differ by 2 eV. An insulator that is grown on a sheet may meet it quite differently, and its screening of the sheet's gap isn't included.", "A stack has a gap if r²SCAN gives it over 0.3 eV at its one k-point. The others are averaged in, and the mean is unsound if they are the majority.", "By our own rule, a cell is partly crystallised if its cations' strongest Bragg peak is over half a perfect crystal's. Glassy ones have 0.15 to 0.4 of it, and some lie between.", "The hybrid's gaps of these glasses can miss those of real films by about 2 eV either way. Silica's is 9.9 eV against a measured 8.9 (Afanas'ev and Stesmans, 2000).", "The quick quench leaves defects in some films, such as molecules of water, or silicon with under four anions."], "this_stack": {"electron_barrier_ev": null, "hole_barrier_ev": null, "r2scan_gap_at_one_k_point_ev": 0.054}, "mean_of_all_stacks": {"electron_barrier_ev": null, "hole_barrier_ev": null, "percent_with_a_gap": 6.25}, "partly_crystallised": false, "strongest_bragg_peak_of_the_cations": 0.304, "closest_pair_across_without_hydrogen": {"atoms": "Se–O", "angstrom": 2.69}, "hydrogens_on_no_anion": 0, "oxygens_with_two_or_more_hydrogens": 2, "quench_ps": 15.3, "structure_from_learned_potential": {"lattice_angstrom": [[11.46, 0.0, 0.0], [-5.73, 9.924, 0.0], [0.0, 0.0, 26.573]], "sites_fractional": [["Mo", 0.1847, 0.683, 0.0625], ["Se", 0.8517, 0.3488, 0.0018], ["Se", 0.8525, 0.3489, 0.1262], ["Mo", 0.3511, 0.0149, 0.0642], ["Se", 0.0166, 0.6817, 0.001], ["Se", 0.0183, 0.6811, 0.1259], ["Mo", 0.1843, 0.182, 0.0641], ["Se", 0.8524, 0.8494, 0.0014], ["Se", 0.8503, 0.8473, 0.1264], ["Mo", 0.3521, 0.5161, 0.0627], ["Se", 0.0178, 0.1813, 0.0013], ["Se", 0.0181, 0.183, 0.1264], ["Mo", 0.5182, 0.8478, 0.0636], ["Se", 0.1845, 0.5155, 0.0001], ["Se", 0.1853, 0.5181, 0.124], ["Mo", 0.5184, 0.3486, 0.0638], ["Se", 0.1838, 0.015, 0.0023], ["Se", 0.1841, 0.0152, 0.1266], ["Mo", 0.6856, 0.6819, 0.0632], ["Se", 0.3511, 0.3476, 0.0012], ["Se", 0.3527, 0.3498, 0.1253], ["Mo", 0.8521, 0.0146, 0.0644], ["Se", 0.5191, 0.6828, 0.0006], ["Se", 0.5192, 0.6816, 0.1246], ["Mo", 0.685, 0.1818, 0.0643], ["Se", 0.3523, 0.85, 0.0009], ["Se", 0.3508, 0.8473, 0.1258], ["Mo", 0.8512, 0.5151, 0.0639], ["Se", 0.5176, 0.1812, 0.0021], ["Se", 0.5183, 0.1825, 0.1267], ["Mo", 0.017, 0.8477, 0.0642], ["Se", 0.6847, 0.5145, 0.001], ["Se", 0.6845, 0.5152, 0.1261], ["Mo", 0.0186, 0.3491, 0.0633], ["Se", 0.6858, 0.0142, 0.0028], ["Se", 0.6844, 0.0145, 0.1265], ["O", 0.1086, 0.5848, 0.616], ["O", 0.7618, 0.9382, 0.3979], ["P", 0.7536, 0.6269, 0.6556], ["O", 0.7337, 0.6877, 0.775], ["O", 0.439, 0.6021, 0.8728], ["O", 0.1235, 0.9333, 0.5825], ["O", 0.4296, 0.6234, 0.2289], ["O", 0.8787, 0.9333, 0.8031], ["P", 0.8874, 0.0274, 0.4283], ["P", 0.1391, 0.3954, 0.2642], ["O", 0.9063, 0.3223, 0.4637], ["O", 0.922, 0.9185, 0.4563], ["P", 0.6929, 0.8848, 0.5799], ["O", 0.5206, 0.4577, 0.4915], ["O", 0.3415, 0.9532, 0.8085], ["O", 0.4693, 0.0803, 0.6978], ["P", 0.914, 0.0842, 0.8036], ["P", 0.7939, 0.4852, 0.5706], ["P", 0.8525, 0.5008, 0.7204], ["O", 0.8061, 0.3804, 0.6045], ["O", 0.4092, 0.7894, 0.7826], ["O", 0.3504, 0.5236, 0.6123], ["P", 0.9736, 0.4052, 0.8399], ["P", 0.517, 0.7951, 0.7448], ["O", 0.3158, 0.2312, 0.2714], ["O", 0.2065, 0.4558, 0.7158], ["O", 0.815, 0.3316, 0.8342], ["O", 0.6668, 0.2228, 0.3839], ["O", 0.8299, 0.7189, 0.2614], ["O", 0.8732, 0.61, 0.6795], ["O", 0.0801, 0.8588, 0.495], ["P", 0.3978, 0.88, 0.4195], ["P", 0.0377, 0.6723, 0.7996], ["P", 0.3942, 0.8552, 0.833], ["O", 0.8221, 0.562, 0.3554], ["P", 0.3445, 0.0691, 0.8412], ["O", 0.2175, 0.8351, 0.643], ["P", 0.5491, 0.3909, 0.7109], ["O", 0.4755, 0.6728, 0.7169], ["O", 0.416, 0.8422, 0.4781], ["P", 0.2274, 0.2381, 0.8244], ["O", 0.1368, 0.6952, 0.7604], ["P", 0.4199, 0.6587, 0.5929], ["P", 0.7348, 0.7958, 0.8032], ["O", 0.8119, 0.1928, 0.5456], ["O", 0.1411, 0.0929, 0.3386], ["O", 0.9007, 0.97, 0.2627], ["O", 0.7375, 0.4926, 0.4469], ["O", 0.6109, 0.1065, 0.7738], ["O", 0.2956, 0.33, 0.3572], ["O", 0.6596, 0.1275, 0.4728], ["O", 0.7684, 0.3963, 0.2319], ["O", 0.4544, 0.5657, 0.3893], ["O", 0.5412, 0.4016, 0.3719], ["O", 0.107, 0.9659, 0.6783], ["O", 0.5692, 0.1432, 0.6098], ["P", 0.2614, 0.3563, 0.7213], ["Nb", 0.6715, 0.1526, 0.8539], ["O", 0.2984, 0.7536, 0.8676], ["O", 0.9053, 0.1318, 0.7507], ["O", 0.1321, 0.2267, 0.7075], ["P", 0.5902, 0.1704, 0.4295], ["O", 0.2561, 0.8005, 0.4071], ["O", 0.7994, 0.8686, 0.558], ["P", 0.2275, 0.2299, 0.3106], ["Nb", 0.0127, 0.3175, 0.7184], ["P", 0.2084, 0.7222, 0.6051], ["P", 0.8162, 0.1945, 0.487], ["O", 0.2775, 0.2973, 0.8735], ["O", 0.3237, 0.026, 0.5201], ["O", 0.9299, 0.7081, 0.432], ["O", 0.8391, 0.0698, 0.4777], ["O", 0.2156, 0.3928, 0.216], ["Nb", 0.784, 0.2013, 0.6155], ["O", 0.4169, 0.6643, 0.5322], ["P", 0.6119, 0.4079, 0.4817], ["O", 0.4712, 0.7239, 0.3185], ["O", 0.69, 0.17, 0.9169], ["P", 0.847, 0.8449, 0.2912], ["O", 0.2532, 0.5192, 0.2967], ["P", 0.4768, 0.1528, 0.6465], ["O", 0.8845, 0.5688, 0.772], ["O", 0.2464, 0.9969, 0.8854], ["P", 0.1826, 0.9524, 0.6379], ["P", 0.5957, 0.0719, 0.7202], ["P", 0.4119, 0.6033, 0.2838], ["O", 0.9469, 0.862, 0.339], ["O", 0.7218, 0.0021, 0.6148], ["O", 0.4871, 0.1664, 0.856], ["O", 0.7106, 0.678, 0.4048], ["O", 0.005, 0.1368, 0.4048], ["O", 0.7135, 0.5365, 0.6063], ["O", 0.5158, 0.2987, 0.6593], ["O", 0.0174, 0.3728, 0.7875], ["O", 0.705, 0.3908, 0.7155], ["O", 0.6233, 0.5399, 0.6894], ["O", 0.1999, 0.7793, 0.5509], ["O", 0.361, 0.7565, 0.6075], ["O", 0.2743, 0.132, 0.8077], ["P", 0.105, 0.9428, 0.3433], ["P", 0.1966, 0.9112, 0.5348], ["O", 0.4478, 0.0364, 0.4246], ["O", 0.534, 0.9505, 0.8541], ["O", 0.79, 0.7664, 0.6521], ["O", 0.9445, 0.2591, 0.6495], ["O", 0.4684, 0.507, 0.3015], ["O", 0.6893, 0.7772, 0.8585], ["O", 0.5044, 0.335, 0.7611], ["O", 0.0241, 0.3641, 0.8829], ["O", 0.6014, 0.9021, 0.536], ["Nb", 0.5992, 0.7596, 0.379], ["O", 0.1169, 0.9377, 0.4049], ["O", 0.1829, 0.8989, 0.3148], ["O", 0.8249, 0.1013, 0.8406], ["O", 0.5437, 0.2593, 0.4602], ["O", 0.9386, 0.44, 0.7064], ["O", 0.5479, 0.92, 0.7087], ["O", 0.1151, 0.2654, 0.295], ["P", 0.4491, 0.4489, 0.3584], ["O", 0.576, 0.7541, 0.4592], ["O", 0.0676, 0.1528, 0.8202], ["O", 0.9136, 0.5963, 0.5486], ["O", 0.3899, 0.39, 0.6956], ["O", 0.7112, 0.7882, 0.3189], ["P", 0.7861, 0.6002, 0.4021], ["O", 0.5727, 0.7513, 0.6067], ["O", 0.2781, 0.3461, 0.7815], ["O", 0.0223, 0.559, 0.8405], ["O", 0.3289, 0.0841, 0.6281], ["O", 0.5074, 0.869, 0.3913], ["O", 0.716, 0.1606, 0.6886], ["O", 0.6803, 0.3887, 0.5318], ["O", 0.0159, 0.3994, 0.2574], ["O", 0.6515, 0.859, 0.7758], ["P", 0.0096, 0.8556, 0.4451], ["P", 0.5076, 0.7897, 0.4982], ["O", 0.0326, 0.7784, 0.8296], ["H", 0.7269, 0.4034, 0.2624], ["H", 0.3049, 0.4783, 0.2126], ["H", 0.8469, 0.3936, 0.2438], ["H", 0.8835, 0.7442, 0.231], ["H", 0.5925, 0.7032, 0.8651], ["H", 0.1655, 0.9125, 0.873], ["H", 0.3901, 0.5045, 0.8741], ["H", 0.3732, 0.6314, 0.8768]]}, "structure_after_r2scan": {"lattice_angstrom": [[11.46, 0.0, 0.0], [-5.73, 9.924, 0.0], [0.0, 0.0, 26.573]], "sites_fractional": [["Mo", 0.2541, 0.7436, 0.0599], ["Se", 0.9197, 0.4087, 0.9979], ["Se", 0.922, 0.4093, 0.1236], ["Mo", 0.4215, 0.0768, 0.0611], ["Se", 0.0867, 0.7422, 0.9976], ["Se", 0.0882, 0.7429, 0.1231], ["Mo", 0.2543, 0.2429, 0.0609], ["Se", 0.922, 0.9094, 0.9976], ["Se", 0.9215, 0.9076, 0.1236], ["Mo", 0.4215, 0.5768, 0.0604], ["Se", 0.0878, 0.2417, 0.9978], ["Se", 0.0865, 0.2416, 0.1228], ["Mo", 0.5884, 0.9099, 0.0606], ["Se", 0.2541, 0.5759, 0.9974], ["Se", 0.2537, 0.5778, 0.1218], ["Mo", 0.5879, 0.4112, 0.0619], ["Se", 0.2554, 0.0772, 0.9982], ["Se", 0.2542, 0.076, 0.1236], ["Mo", 0.7548, 0.7432, 0.0602], ["Se", 0.4216, 0.4095, 0.9984], ["Se", 0.4201, 0.4104, 0.1238], ["Mo", 0.9227, 0.0746, 0.0612], ["Se", 0.5878, 0.7434, 0.9976], ["Se", 0.5885, 0.7434, 0.1229], ["Mo", 0.7548, 0.2431, 0.0614], ["Se", 0.4215, 0.9107, 0.9979], ["Se", 0.4209, 0.909, 0.1231], ["Mo", 0.921, 0.5755, 0.0609], ["Se", 0.588, 0.246, 0.9997], ["Se", 0.588, 0.2433, 0.1242], ["Mo", 0.0882, 0.9094, 0.0605], ["Se", 0.754, 0.5753, 0.9983], ["Se", 0.7556, 0.5784, 0.1236], ["Mo", 0.0869, 0.4087, 0.0601], ["Se", 0.7589, 0.0765, 0.9998], ["Se", 0.7551, 0.0754, 0.1238], ["O", 0.0947, 0.568, 0.6167], ["O", 0.7572, 0.9448, 0.4012], ["P", 0.727, 0.6119, 0.6617], ["O", 0.7003, 0.6538, 0.7758], ["O", 0.4076, 0.5624, 0.8666], ["O", 0.1065, 0.9128, 0.5815], ["O", 0.4393, 0.6174, 0.2262], ["O", 0.8449, 0.9002, 0.8014], ["P", 0.8844, 0.0283, 0.4314], ["P", 0.1398, 0.4098, 0.2656], ["O", 0.9, 0.322, 0.4667], ["O", 0.914, 0.913, 0.4575], ["P", 0.6828, 0.8743, 0.5816], ["O", 0.5099, 0.454, 0.4898], ["O", 0.3052, 0.9115, 0.8043], ["O", 0.4439, 0.063, 0.6984], ["P", 0.8792, 0.0516, 0.8044], ["P", 0.7778, 0.481, 0.5753], ["P", 0.8234, 0.478, 0.7245], ["O", 0.7842, 0.3727, 0.6079], ["O", 0.3755, 0.7511, 0.7761], ["O", 0.3401, 0.506, 0.6065], ["P", 0.9296, 0.3628, 0.8453], ["P", 0.4888, 0.7694, 0.7388], ["O", 0.3062, 0.2362, 0.2715], ["O", 0.1796, 0.4296, 0.7232], ["O", 0.7714, 0.291, 0.8419], ["O", 0.669, 0.2256, 0.3854], ["O", 0.7983, 0.696, 0.2662], ["O", 0.8448, 0.5935, 0.6863], ["O", 0.0735, 0.8501, 0.493], ["P", 0.3942, 0.8794, 0.4194], ["P", 0.0014, 0.6292, 0.8068], ["P", 0.3575, 0.8129, 0.8276], ["O", 0.8137, 0.5481, 0.3561], ["P", 0.2942, 0.0146, 0.8416], ["O", 0.2099, 0.8214, 0.6405], ["P", 0.5192, 0.3694, 0.7139], ["O", 0.4508, 0.6564, 0.7057], ["O", 0.4156, 0.8407, 0.4771], ["P", 0.1918, 0.1953, 0.8269], ["O", 0.1023, 0.6517, 0.7686], ["P", 0.4092, 0.6433, 0.5894], ["P", 0.7007, 0.7647, 0.8019], ["O", 0.801, 0.1894, 0.548], ["O", 0.1253, 0.0956, 0.3373], ["O", 0.9175, 0.9573, 0.2575], ["O", 0.7345, 0.499, 0.4492], ["O", 0.5829, 0.0854, 0.7745], ["O", 0.29, 0.3327, 0.3579], ["O", 0.6559, 0.123, 0.4734], ["O", 0.8137, 0.4828, 0.236], ["O", 0.4506, 0.5725, 0.3878], ["O", 0.5333, 0.4033, 0.3768], ["O", 0.0805, 0.931, 0.6778], ["O", 0.545, 0.1289, 0.6104], ["P", 0.2311, 0.327, 0.726], ["Nb", 0.6233, 0.1086, 0.8567], ["O", 0.263, 0.7083, 0.8614], ["O", 0.8753, 0.1036, 0.7517], ["O", 0.1042, 0.201, 0.7087], ["P", 0.59, 0.1705, 0.4303], ["O", 0.2514, 0.8043, 0.4086], ["O", 0.7923, 0.8587, 0.5621], ["P", 0.2176, 0.2347, 0.3105], ["Nb", 0.9839, 0.2937, 0.7217], ["P", 0.1946, 0.7039, 0.6037], ["P", 0.8117, 0.193, 0.4898], ["O", 0.2429, 0.2494, 0.8764], ["O", 0.3147, 0.0072, 0.5229], ["O", 0.9273, 0.7087, 0.428], ["O", 0.8401, 0.0714, 0.4818], ["O", 0.2038, 0.3989, 0.2157], ["Nb", 0.7629, 0.1898, 0.6178], ["O", 0.4112, 0.6564, 0.5288], ["P", 0.6063, 0.4092, 0.482], ["O", 0.4849, 0.7289, 0.314], ["O", 0.6351, 0.1112, 0.9198], ["P", 0.8511, 0.8374, 0.289], ["O", 0.2646, 0.5274, 0.2964], ["P", 0.4526, 0.1372, 0.6475], ["O", 0.8515, 0.5385, 0.7777], ["O", 0.1859, 0.9308, 0.8792], ["P", 0.1628, 0.9307, 0.6372], ["P", 0.5691, 0.0528, 0.721], ["P", 0.4211, 0.6039, 0.2808], ["O", 0.9548, 0.8519, 0.3356], ["O", 0.704, 0.9885, 0.6163], ["O", 0.4361, 0.1103, 0.8592], ["O", 0.709, 0.6785, 0.4007], ["O", 0.0049, 0.137, 0.4092], ["O", 0.6944, 0.5297, 0.6104], ["O", 0.4902, 0.282, 0.6611], ["O", 0.972, 0.34, 0.7913], ["O", 0.6759, 0.3704, 0.7185], ["O", 0.5928, 0.5181, 0.6921], ["O", 0.1815, 0.7581, 0.5494], ["O", 0.3468, 0.7379, 0.6043], ["O", 0.2359, 0.0899, 0.8071], ["P", 0.1094, 0.9522, 0.3428], ["P", 0.1838, 0.8937, 0.5345], ["O", 0.4478, 0.037, 0.4248], ["O", 0.4983, 0.9063, 0.8481], ["O", 0.7611, 0.751, 0.6599], ["O", 0.9204, 0.2425, 0.6518], ["O", 0.4728, 0.5062, 0.3026], ["O", 0.6527, 0.7496, 0.8566], ["O", 0.4753, 0.3093, 0.7636], ["O", 0.9866, 0.3207, 0.8856], ["O", 0.5967, 0.893, 0.5358], ["Nb", 0.6015, 0.765, 0.3763], ["O", 0.1123, 0.9454, 0.4053], ["O", 0.2076, 0.928, 0.3186], ["O", 0.786, 0.0632, 0.8407], ["O", 0.5445, 0.26, 0.4613], ["O", 0.9103, 0.4207, 0.7085], ["O", 0.5222, 0.9026, 0.7073], ["O", 0.1091, 0.2759, 0.2962], ["P", 0.4437, 0.4508, 0.3595], ["O", 0.5762, 0.7532, 0.4575], ["O", 0.0319, 0.1177, 0.8219], ["O", 0.8998, 0.595, 0.5555], ["O", 0.3616, 0.3682, 0.6998], ["O", 0.7262, 0.8139, 0.32], ["P", 0.7807, 0.5966, 0.4007], ["O", 0.5596, 0.737, 0.6052], ["O", 0.2451, 0.3075, 0.7851], ["O", 0.9766, 0.5181, 0.8485], ["O", 0.3038, 0.0694, 0.6298], ["O", 0.4992, 0.8645, 0.3892], ["O", 0.6903, 0.1438, 0.6898], ["O", 0.6697, 0.3915, 0.5336], ["O", 0.0222, 0.4255, 0.264], ["O", 0.6195, 0.8259, 0.7714], ["P", 0.0042, 0.8544, 0.4435], ["P", 0.5049, 0.7849, 0.4965], ["O", 0.9986, 0.7415, 0.8349], ["H", 0.7395, 0.4326, 0.2588], ["H", 0.2965, 0.4764, 0.2098], ["H", 0.882, 0.463, 0.248], ["H", 0.8527, 0.6636, 0.2486], ["H", 0.5574, 0.6706, 0.8637], ["H", 0.0961, 0.8369, 0.8605], ["H", 0.3702, 0.4688, 0.8764], ["H", 0.3405, 0.5882, 0.8745]]}, "definitions": "The barrier for holes is the channel's valence edge less the insulator's, and that for electrons is the insulator's conduction edge less the channel's. By our own rule, the glass's valence edge passes over one filled level for every 20 anions, which in oxides usually puts it 0.2 to 0.7 eV under the highest, and with nitrogen can put it further. Its conduction edge passes over up to as many empty levels that are spread over fewer than ten atoms.", "notes_on_the_results": {"why_null": "Most of this design's stacks have no gap, so charge can cross their interfaces and pin the line-up. The mean barriers are left null, as are those of each stack with no gap."}, "run_times": ["r²SCAN and HSE06 on the channel in our DFT code, 2 runs (3 to 12 atoms): 10 to 58 s each on 16 vCPUs (AMD EPYC).", "melt, quench and vibrations of the glass with PET-MAD, 6 runs (105 atoms): 2,076 to 3,043 s each on 4 vCPUs (AMD EPYC).", "r²SCAN relaxation of the glass in our DFT code, 6 runs (105 atoms): 503 to 1,063 s each on 16 vCPUs (AMD EPYC, Intel Xeon).", "levels of the glass in our DFT code, once with HSE06 and twice with dielectric-dependent PBE0, 6 runs (105 atoms): 266 to 417 s each on 16 vCPUs (AMD EPYC, Intel Xeon).", "melt and quench of the film with PET-MAD, 16 runs (145 atoms): 1,840 to 4,997 s each on 4 vCPUs (AMD EPYC).", "relaxation of the sheet on the film with PET-MAD and D3, 16 runs (181 atoms): 551 to 871 s each on 4 vCPUs (AMD EPYC).", "r²SCAN+rVV10 relaxation of the stack in our DFT code, 16 runs (181 atoms): 89 to 230 s each on 16 vCPUs (AMD EPYC, Intel Xeon)."]}